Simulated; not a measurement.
{"material": "amorphous SiO₂/largely crystalline HfO₂ with an oxide layer of 50% B and 50% Ba, at 10.9×10¹⁴ cations/cm²", "family": "thinner and thicker dipole layers between amorphous silica and largely crystalline hafnia", "design": {"dopant": "B", "codopant": "Ba", "share": 50, "cations": 12}, "added_cations_1e14_per_cm2": {"B": 5.44, "Ba": 5.44}, "method": "Learned potentials made this structure. NEP89 quenched the two films, and PET-MAD relaxed them, and then, with every mass set to 25 u, melted the middle of the stack at 5000 K, held it at 3200 K for 4.5 ps, cooled it to 1400 K in 9 ps and then to 100 K, and relaxed it. r²SCAN at 500 eV (PAW, Γ point, dipole correction) then relaxed it for up to 12 steps, towards 0.12 eV/Å. Atoms tagged 0 stayed where the potentials put them, and those tagged 2 moved as one body. The undoped stacks' and crystalline oxides' values were calculated beforehand in the DFT code, with the same PAW files. A threshold shift is the vacuum step of a blank, which is the same stack with a layer of HfO₂, less this stack's. The blank's layer has as many cations as this one. What HSE06 adds to the blank is taken from a blank with eight. No cell was tested for whether bonds still join the silica to the hafnia.", "check_against_measurements": "At this dose the method failed its check. With La, Al and Y, mean shifts from the blank were 0.37 V off, where predicting no shift gives 0.29, though the three came out in the measured order. From the stack with no layer, which wasn't the check's zero, they were 0.20 V off. The measured values were interpolated or scaled from other doses, and the other elements and quantities are unchecked at this one. No measured shift was compared for B. No measured shift was compared for Ba.", "limits": "There is no silicon channel, gate metal or fixed charge, and the layer was put at the interface by hand. The potentials have no explicit long-range electrostatics. PET-MAD's energies favour large dipoles more than r²SCAN's do, so it probably exaggerates differences between layers. The slab's free faces can set its gap. The melt's height is fixed by an assumed volume for each oxide, which the added thickness mostly repeats.", "note": "This is one small glass. Its step scatters from glass to glass by 0.6 to 1.2 V, depending on the layer, so only the mean of many is a prediction. A state's shares are as the DFT code divides it among the atoms, and another division would give other shares.", "zero_of_the_shifts": "The blank only adds HfO₂ to HfO₂, which should shift nothing, yet its vacuum step lies 0.41 ± 0.05 V from that of the stack with no layer, for an unknown cause. So the zero of these shifts is unsure by about that much, and those from the blank were mostly more negative than the measured ones.", "threshold_shift_of_all_cells_V": {"mean": -1.171, "standard_error": 0.091, "cells": 126, "mean_from_the_stack_with_no_layer": -0.758}, "r2SCAN": {"vacuum_step_hafnia_less_silica_eV": 0.042, "slab_gap_eV": 3.631, "highest_filled_state_shares": {"O": 0.9, "Si": 0.0, "Hf": 0.0, "Ba": 0.08, "B": 0.02}, "lowest_empty_state_shares": {"O": 0.68, "Si": 0.3, "Hf": 0.0, "Ba": 0.01, "B": 0.0}, "threshold_shift_V": -1.451, "largest_force_left_eV_per_angstrom": 0.453, "dopants": {"B": {"effective_coordination_number": 2.94, "oxygen_bond_angstrom": 1.375, "share_of_its_oxygens_on_Si": 0.0, "share_of_its_oxygens_on_Hf": 0.5}, "Ba": {"effective_coordination_number": 5.66, "oxygen_bond_angstrom": 2.696, "share_of_its_oxygens_on_Si": 0.27, "share_of_its_oxygens_on_Hf": 0.42}}, "Si_O_Si_bridges": 47, "oxygens_on_one_Si": 2, "O_O_bonds": 0}, "structure_from_the_learned_potentials": {"cell_angstrom": [10.5, 10.5, 31.0], "elements": "O O Si O O O O O O O Si O O O Si Si O O Si Si O O Si Si O O Si O Si Si O Si Si Si Si Si O Si Si O Si O Si O O O O O Si O O O O O O Si O O O O O O O Si O O Si O O O O O Hf O O Hf O O O O O Hf Hf Hf O Hf O O O O Hf O O O Hf O O Hf Hf O O O O O O O Hf O O O Hf Hf Hf O O O O O O O O Hf O O O Hf Hf Hf O Hf O Hf O O Hf O O O O Hf Hf Hf O O O Ba B Ba O O O B Ba B O Ba Ba O O O B O Ba O B O O O B O O", "tags": "010111010010110100001001011111000111000000000101000011110111110111111000211212212211112222212211112211211212211121122121221121121222211211221221111111111111111111111111111", "positions_angstrom": [[8.918, 8.432, 8.626], [4.351, 1.147, 18.112], [9.775, 1.052, 7.392], [7.479, 9.702, 10.358], [9.68, 8.678, 11.4], [5.4, 0.376, 11.35], [4.837, 8.443, 8.224], [8.92, 5.854, 12.78], [6.283, 1.078, 8.84], [0.777, 1.049, 6.805], [7.642, 5.928, 11.762], [5.702, 6.305, 5.796], [0.676, 0.527, 11.318], [4.979, 6.743, 10.224], [7.134, 6.383, 6.668], [1.377, 0.46, 12.76], [3.78, 4.45, 5.541], [2.109, 9.531, 5.68], [1.842, 8.138, 6.521], [5.511, 2.351, 8.194], [8.746, 3.964, 16.192], [2.535, 3.349, 7.494], [4.111, 5.93, 6.191], [8.418, 3.262, 10.59], [6.579, 3.515, 7.971], [0.608, 9.731, 13.494], [0.292, 1.625, 10.225], [3.482, 6.06, 12.134], [9.942, 8.599, 13.053], [8.556, 8.475, 10.223], [4.159, 5.885, 7.815], [8.142, 3.76, 7.693], [2.794, 3.078, 9.063], [1.668, 3.359, 13.941], [2.449, 4.909, 11.526], [0.056, 5.734, 12.892], [8.94, 2.442, 7.093], [2.239, 0.499, 6.378], [9.228, 8.556, 7.035], [8.087, 7.658, 6.266], [5.133, 6.892, 8.658], [8.111, 5.044, 6.668], [3.501, 2.99, 6.23], [4.367, 2.756, 9.263], [4.866, 2.257, 6.72], [9.949, 2.814, 10.969], [2.849, 6.98, 5.872], [7.54, 4.353, 11.402], [3.508, 9.333, 8.553], [3.264, 0.193, 7.659], [6.653, 6.576, 8.21], [2.259, 8.384, 8.09], [7.902, 7.019, 10.607], [0.931, 5.515, 11.542], [2.577, 3.711, 12.607], [4.101, 9.914, 11.562], [0.204, 7.961, 6.578], [2.679, 4.426, 10.011], [7.578, 1.882, 10.816], [6.22, 6.357, 12.487], [4.561, 8.469, 12.231], [1.177, 1.812, 13.601], [8.663, 4.085, 9.204], [6.692, 0.609, 10.344], [3.422, 9.659, 10.124], [0.914, 6.831, 16.174], [4.827, 6.901, 11.805], [1.721, 2.052, 9.624], [0.42, 4.484, 13.855], [9.102, 10.183, 6.783], [2.8, 1.732, 5.447], [9.939, 0.973, 9.012], [10.319, 7.974, 25.126], [5.096, 10.364, 21.894], [8.446, 7.853, 21.62], [6.819, 2.726, 25.128], [1.621, 4.838, 21.662], [1.572, 4.019, 25.5], [3.319, 1.251, 23.739], [1.695, 7.722, 18.226], [10.317, 9.225, 23.542], [3.319, 2.725, 25.126], [4.982, 1.102, 20.173], [10.238, 9.009, 21.434], [10.179, 7.662, 19.851], [8.547, 6.41, 20.182], [8.569, 1.58, 25.553], [3.319, 6.502, 23.741], [6.82, 6.501, 23.74], [8.567, 9.269, 25.5], [8.569, 5.389, 24.028], [8.587, 5.148, 21.899], [10.32, 6.503, 23.737], [1.568, 1.578, 25.551], [1.603, 0.801, 20.028], [2.982, 0.034, 12.587], [8.055, 10.403, 16.815], [10.238, 3.86, 21.404], [3.319, 7.975, 25.128], [5.069, 1.579, 25.552], [1.464, 10.391, 21.886], [3.397, 10.263, 16.377], [10.318, 1.252, 23.74], [8.899, 1.643, 18.166], [5.116, 5.146, 21.907], [5.07, 6.829, 25.552], [5.108, 6.275, 20.011], [6.818, 9.224, 23.544], [10.318, 3.976, 23.546], [3.274, 7.047, 20.252], [6.776, 9.066, 21.425], [8.434, 1.168, 20.108], [6.82, 7.974, 25.127], [5.198, 7.81, 21.521], [10.139, 5.118, 19.837], [5.065, 4.02, 25.501], [8.566, 4.021, 25.502], [6.79, 7.722, 19.573], [6.819, 1.252, 23.741], [3.049, 2.112, 20.459], [8.571, 6.828, 25.553], [5.069, 0.138, 24.027], [6.432, 8.11, 17.204], [1.936, 0.794, 17.993], [3.319, 3.975, 23.542], [3.515, 3.818, 21.4], [6.785, 3.719, 21.364], [1.568, 0.139, 24.025], [5.122, 2.566, 21.711], [5.069, 5.389, 24.028], [5.068, 9.269, 25.501], [8.568, 0.14, 24.027], [6.819, 3.974, 23.544], [4.067, 4.549, 19.67], [3.322, 8.731, 21.474], [1.567, 9.269, 25.498], [1.433, 7.835, 21.616], [8.55, 2.636, 21.508], [3.319, 9.223, 23.543], [10.319, 2.725, 25.128], [1.366, 6.513, 19.901], [1.568, 5.389, 24.028], [1.568, 6.829, 25.553], [8.55, 10.41, 21.877], [6.908, 5.152, 19.921], [4.251, 3.898, 17.12], [7.486, 3.478, 16.168], [0.327, 3.36, 17.37], [8.675, 8.601, 13.975], [2.298, 3.409, 15.378], [6.412, 4.242, 15.872], [7.221, 7.673, 18.254], [10.266, 9.226, 17.409], [5.285, 7.274, 16.926], [10.202, 10.313, 19.843], [2.62, 8.167, 14.884], [7.95, 6.316, 15.426], [8.381, 7.036, 18.032], [7.259, 2.08, 16.422], [1.691, 5.433, 18.053], [3.244, 0.528, 17.483], [0.417, 7.253, 13.35], [5.915, 10.23, 15.63], [3.344, 10.036, 20.006], [1.452, 6.637, 17.391], [6.677, 2.332, 19.814], [4.846, 7.382, 15.671], [0.313, 2.382, 20.209], [8.089, 1.205, 17.137], [6.8, 10.382, 19.897], [4.912, 6.44, 17.922]]}, "structure_after_r2SCAN": {"cell_angstrom": [10.5, 10.5, 31.0], "elements": "O O Si O O O O O O O Si O O O Si Si O O Si Si O O Si Si O O Si O Si Si O Si Si Si Si Si O Si Si O Si O Si O O O O O Si O O O O O O Si O O O O O O O Si O O Si O O O O O Hf O O Hf O O O O O Hf Hf Hf O Hf O O O O Hf O O O Hf O O Hf Hf O O O O O O O Hf O O O Hf Hf Hf O O O O O O O O Hf O O O Hf Hf Hf O Hf O Hf O O Hf O O O O Hf Hf Hf O O O Ba B Ba O O O B Ba B O Ba Ba O O O B O Ba O B O O O B O O", "tags": "010111010010110100001001011111000111000000000101000011110111110111111000211212212211112222212211112211211212211121122121221121121222211211221221111111111111111111111111111", "positions_angstrom": [[8.918, 8.432, 8.626], [3.803, 1.738, 17.961], [9.775, 1.052, 7.392], [7.546, 9.743, 10.361], [9.783, 8.659, 11.315], [5.428, 0.381, 11.327], [4.837, 8.443, 8.224], [8.898, 5.932, 12.821], [6.283, 1.078, 8.84], [0.777, 1.049, 6.805], [7.632, 5.966, 11.799], [5.702, 6.305, 5.796], [0.71, 0.542, 11.303], [4.988, 6.719, 10.214], [7.134, 6.383, 6.668], [1.438, 0.484, 12.733], [3.78, 4.45, 5.541], [2.109, 9.531, 5.68], [1.842, 8.138, 6.521], [5.511, 2.351, 8.194], [8.282, 4.406, 15.88], [2.535, 3.349, 7.494], [4.111, 5.93, 6.191], [8.433, 3.289, 10.609], [6.579, 3.515, 7.971], [0.705, 9.719, 13.422], [0.302, 1.63, 10.217], [3.448, 6.053, 12.076], [10.03, 8.613, 12.967], [8.581, 8.483, 10.226], [4.159, 5.885, 7.815], [8.142, 3.76, 7.693], [2.794, 3.078, 9.063], [1.653, 3.37, 13.898], [2.393, 4.928, 11.496], [0.024, 5.745, 12.922], [8.94, 2.442, 7.093], [2.239, 0.499, 6.378], [9.228, 8.556, 7.035], [8.087, 7.658, 6.266], [5.133, 6.892, 8.658], [8.111, 5.044, 6.668], [3.501, 2.99, 6.23], [4.367, 2.756, 9.263], [4.866, 2.257, 6.72], [9.964, 2.819, 10.957], [2.849, 6.98, 5.872], [7.575, 4.396, 11.41], [3.508, 9.333, 8.553], [3.264, 0.193, 7.659], [6.653, 6.576, 8.21], [2.259, 8.384, 8.09], [7.893, 7.055, 10.633], [0.87, 5.512, 11.542], [2.537, 3.705, 12.549], [4.127, 9.927, 11.544], [0.204, 7.961, 6.578], [2.633, 4.432, 9.979], [7.576, 1.922, 10.809], [6.19, 6.376, 12.484], [4.553, 8.478, 12.158], [1.193, 1.808, 13.6], [8.663, 4.085, 9.204], [6.722, 0.626, 10.347], [3.422, 9.698, 10.107], [0.387, 6.402, 16.08], [4.793, 6.904, 11.798], [1.723, 2.039, 9.589], [0.363, 4.435, 13.816], [9.102, 10.183, 6.783], [2.8, 1.732, 5.447], [9.939, 0.973, 9.012], [9.799, 8.692, 25.005], [4.58, 11.084, 21.762], [7.935, 8.581, 21.5], [6.298, 3.444, 25.008], [1.103, 5.573, 21.515], [1.052, 4.738, 25.379], [2.799, 1.969, 23.618], [0.905, 7.971, 17.81], [9.797, 9.944, 23.422], [2.799, 3.443, 25.006], [4.46, 1.813, 20.079], [9.739, 9.709, 21.333], [9.716, 8.383, 19.744], [8.039, 7.136, 20.069], [8.049, 2.299, 25.432], [2.799, 7.22, 23.62], [6.3, 7.219, 23.619], [8.047, 9.988, 25.38], [8.049, 6.107, 23.907], [8.048, 5.878, 21.783], [9.8, 7.222, 23.616], [1.048, 2.297, 25.43], [1.068, 1.55, 19.952], [3.051, 0.13, 12.553], [7.624, 11.107, 16.489], [9.693, 4.592, 21.288], [2.799, 8.693, 25.007], [4.548, 2.297, 25.431], [0.963, 11.089, 21.771], [2.738, 10.64, 16.493], [9.798, 1.97, 23.619], [8.403, 2.237, 18.024], [4.586, 5.887, 21.787], [4.549, 7.547, 25.432], [4.579, 7.037, 19.872], [6.298, 9.943, 23.423], [9.798, 4.694, 23.425], [2.738, 7.878, 19.95], [6.259, 9.788, 21.308], [7.928, 1.9, 20.003], [6.3, 8.692, 25.006], [4.66, 8.531, 21.392], [9.579, 5.841, 19.735], [4.544, 4.738, 25.38], [8.045, 4.739, 25.382], [6.272, 8.472, 19.45], [6.299, 1.97, 23.62], [2.535, 2.861, 20.298], [8.051, 7.547, 25.432], [4.549, 0.857, 23.907], [5.968, 8.861, 17.089], [1.362, 1.466, 17.924], [2.798, 4.693, 23.422], [2.998, 4.544, 21.284], [6.244, 4.463, 21.236], [1.047, 0.857, 23.904], [4.595, 3.283, 21.592], [4.548, 6.107, 23.907], [4.548, 9.987, 25.38], [8.047, 0.858, 23.907], [6.298, 4.692, 23.424], [3.612, 5.285, 19.582], [2.792, 9.452, 21.35], [1.047, 9.988, 25.378], [0.943, 8.513, 21.514], [8.003, 3.382, 21.377], [2.799, 9.942, 23.422], [9.799, 3.443, 25.008], [0.855, 7.163, 19.798], [1.048, 6.108, 23.907], [1.047, 7.547, 25.432], [8.028, 11.136, 21.748], [6.387, 5.909, 19.796], [3.925, 4.434, 17.162], [6.971, 4.078, 16.027], [-0.067, 3.842, 16.995], [8.753, 8.733, 13.855], [2.282, 3.492, 15.326], [5.956, 4.94, 15.798], [6.73, 8.417, 18.145], [9.751, 9.981, 17.392], [4.903, 7.954, 16.75], [9.694, 11.02, 19.752], [2.11, 8.345, 15.355], [7.656, 6.867, 15.358], [7.896, 7.782, 17.938], [6.616, 2.744, 16.449], [1.272, 5.726, 18.232], [2.649, 1.078, 17.462], [0.456, 7.26, 13.335], [5.18, 11.027, 15.722], [2.808, 10.771, 19.899], [0.822, 6.662, 17.317], [6.14, 3.066, 19.678], [4.54, 8.028, 15.469], [-0.252, 3.077, 20.142], [7.578, 1.851, 16.982], [6.296, 11.108, 19.773], [4.454, 7.144, 17.742]]}, "run_times": ["melt and quench of 2 cells with the learned potential PET-MAD, 64 runs (171 atoms): 2,115 to 7,243 s each on 4 vCPUs (AMD EPYC, Intel Xeon).", "r²SCAN relaxation, 126 runs (171 atoms): 145 to 894 s each on 16 vCPUs (AMD EPYC, Intel Xeon).", "HSE06 single point, 4 runs (171 atoms): 556 to 896 s each on 16 vCPUs (AMD EPYC, Intel Xeon)."]}